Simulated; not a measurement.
{"material": "amorphous Hf₀.₅Sc₀.₅O₁.₅N₀.₁₇ on monolayer MoTe₂", "family": "amorphous insulators on monolayer channels", "design": {"channel": "MoTe2", "host": "Hf", "guest": "Sc", "share": 0.5, "nitrogen": 0.1}, "what": "one cell of amorphous Hf₀.₅Sc₀.₅O₁.₅N₀.₁₇", "formula": "Hf19Sc19N7O56", "method": "Quenched from the melt with the learned potential PET-MAD, which also gave the vibrations, and relaxed with its cell in r²SCAN (our DFT code). The gap with vibrations is from one snapshot, so its difference from the gap at rest is noisy. A gap is at Γ. It passes over one filled level for every 20 anions, and up to as many empty ones that are spread over fewer than ten atoms. The optical permittivity is from r²SCAN in VASP.", "check_against_measurements": {"summary": "This method failed its check, against 20 barriers for holes by photoemission on MoS₂ and WS₂ of one or more layers. A change of insulator was 1.31 eV off (root mean square), where 0.5 was allowed and predicting no change gives 1.28. The values were 1.0 eV off, and the worst, one each of TiO₂ and ZnO, 2.5 eV. Three changes of channel on silica were 0.95 eV off, against 0.57. Six conduction edges by internal photoemission were from 0.4 eV too low to 1.4 eV too high. These figures are from before hydrogen was tethered to the anions in the melt. The channel's gap, which the barrier for electrons subtracts, is unchecked, as are the density, the permittivity and the bonds.", "properties": {}}, "caveats": ["By our own rule, a cell is partly crystallised if its cations' strongest Bragg peak is over half a perfect crystal's. Glassy ones have 0.15 to 0.4 of it, and some lie between.", "The hybrid's gaps of these glasses can miss those of real films by about 2 eV either way. Silica's is 9.9 eV against a measured 8.9 (Afanas'ev and Stesmans, 2000)."], "quench_ps": 13.8, "partly_crystallised": true, "density_g_cm3": 6.604, "optical_permittivity_zz": 4.375, "gap_ev": {"r2scan": 3.817, "hse06": 4.76, "dielectric_dependent_pbe0": 5.329, "dielectric_dependent_pbe0_with_vibrations": 4.902}, "cations": {"Hf": {"anions_around": 6.105, "median_bond_angstrom": 2.108}, "Sc": {"anions_around": 5.632, "median_bond_angstrom": 2.081}}, "largest_force_left_ev_angstrom": 0.025, "structure_from_learned_potential": {"lattice_angstrom": [[10.984, 0.0, 0.0], [0.0, 10.984, 0.0], [0.0, 0.0, 10.984]], "sites_fractional": [["O", 0.479, 0.1426, 0.2603], ["Hf", 0.7886, 0.0711, 0.3656], ["Hf", 0.5976, 0.0434, 0.8822], ["O", 0.8624, 0.1824, 0.6323], ["Hf", 0.5226, 0.9934, 0.1659], ["O", 0.3919, 0.041, 0.495], ["O", 0.9416, 0.0019, 0.2627], ["Hf", 0.6757, 0.7994, 0.3004], ["O", 0.9299, 0.5034, 0.7537], ["O", 0.2501, 0.5665, 0.3071], ["Sc", 0.6395, 0.5453, 0.1995], ["O", 0.2938, 0.2762, 0.4392], ["O", 0.4829, 0.3895, 0.9674], ["O", 0.0929, 0.6352, 0.8746], ["Sc", 0.1886, 0.2241, 0.575], ["Hf", 0.1877, 0.8828, 0.126], ["O", 0.9275, 0.8882, 0.7258], ["O", 0.3054, 0.4669, 0.8179], ["Sc", 0.9173, 0.0941, 0.9599], ["O", 0.351, 0.9659, 0.0961], ["N", 0.6919, 0.9738, 0.2456], ["Hf", 0.0897, 0.5862, 0.2074], ["N", 0.0224, 0.1258, 0.8063], ["O", 0.0432, 0.1617, 0.087], ["N", 0.6405, 0.0178, 0.6962], ["O", 0.1828, 0.0011, 0.2766], ["O", 0.7817, 0.4825, 0.2988], ["O", 0.3063, 0.1997, 0.7034], ["O", 0.8373, 0.7302, 0.3438], ["O", 0.6525, 0.1553, 0.4618], ["Sc", 0.0317, 0.8039, 0.8546], ["Sc", 0.3917, 0.6179, 0.6987], ["Sc", 0.8544, 0.577, 0.4414], ["O", 0.4091, 0.6831, 0.8766], ["O", 0.3998, 0.584, 0.5132], ["O", 0.1999, 0.6145, 0.6424], ["O", 0.8248, 0.6842, 0.5944], ["Sc", 0.9681, 0.8504, 0.3611], ["O", 0.3244, 0.3035, 0.1413], ["Hf", 0.2115, 0.0692, 0.8229], ["O", 0.0964, 0.8263, 0.4847], ["O", 0.9032, 0.7414, 0.9632], ["O", 0.7314, 0.4796, 0.539], ["O", 0.8822, 0.223, 0.3052], ["Sc", 0.9285, 0.5566, 0.9431], ["Hf", 0.6741, 0.2041, 0.6456], ["N", 0.1662, 0.9141, 0.9374], ["Sc", 0.2882, 0.3873, 0.2979], ["Sc", 0.8488, 0.3628, 0.1946], ["Hf", 0.7561, 0.8545, 0.6304], ["O", 0.0556, 0.3811, 0.9041], ["Sc", 0.3968, 0.2956, 0.8252], ["Sc", 0.4589, 0.9698, 0.6534], ["O", 0.081, 0.3484, 0.6518], ["Hf", 0.3545, 0.5519, 0.9946], ["O", 0.9543, 0.4967, 0.1172], ["O", 0.0792, 0.1158, 0.4669], ["Sc", 0.6758, 0.3578, 0.9187], ["Sc", 0.2259, 0.9526, 0.4536], ["O", 0.1976, 0.4935, 0.0729], ["N", 0.2939, 0.7285, 0.0893], ["O", 0.0645, 0.7652, 0.2075], ["O", 0.4918, 0.3665, 0.3258], ["Sc", 0.5545, 0.4762, 0.5004], ["Hf", 0.9307, 0.2996, 0.7685], ["O", 0.5575, 0.5417, 0.6874], ["O", 0.7686, 0.9806, 0.9383], ["Hf", 0.9826, 0.0321, 0.6263], ["O", 0.632, 0.8337, 0.4902], ["Hf", 0.3779, 0.853, 0.9438], ["Hf", 0.0562, 0.1442, 0.2798], ["Sc", 0.3862, 0.6854, 0.2417], ["Hf", 0.5039, 0.2918, 0.1407], ["Hf", 0.1544, 0.3083, 0.0473], ["Hf", 0.4686, 0.2003, 0.4343], ["O", 0.5746, 0.2215, 0.8151], ["O", 0.5728, 0.6302, 0.3532], ["O", 0.2621, 0.2151, 0.9315], ["O", 0.4594, 0.5419, 0.1439], ["Hf", 0.1258, 0.4989, 0.7574], ["O", 0.8354, 0.2528, 0.9364], ["N", 0.8581, 0.9581, 0.4974], ["Sc", 0.7277, 0.7889, 0.9619], ["O", 0.1742, 0.009, 0.646], ["N", 0.4057, 0.9978, 0.8286], ["O", 0.5247, 0.3053, 0.5793], ["O", 0.1148, 0.3257, 0.2433], ["Hf", 0.7404, 0.5625, 0.7128], ["O", 0.0345, 0.5777, 0.386], ["O", 0.5616, 0.1423, 0.0433], ["O", 0.5556, 0.8896, 0.9967], ["O", 0.6852, 0.7073, 0.1335], ["Sc", 0.1887, 0.6617, 0.469], ["O", 0.7015, 0.7479, 0.7831], ["O", 0.677, 0.3696, 0.1172], ["Sc", 0.4697, 0.7517, 0.4733], ["O", 0.4914, 0.8374, 0.2667], ["O", 0.7455, 0.5294, 0.9103], ["O", 0.419, 0.7953, 0.6415], ["O", 0.3066, 0.7883, 0.3956], ["O", 0.7476, 0.3552, 0.7419]]}, "structure_after_r2scan": {"lattice_angstrom": [[11.005, 0.258, 0.016], [0.258, 10.777, -0.031], [0.016, -0.031, 11.114]], "sites_fractional": [["O", 0.4769, 0.1427, 0.2593], ["Hf", 0.7902, 0.0672, 0.3598], ["Hf", 0.6163, 0.0382, 0.8817], ["O", 0.8625, 0.1805, 0.6313], ["Hf", 0.525, 0.9929, 0.1656], ["O", 0.3909, 0.0414, 0.4891], ["O", 0.9532, 0.0003, 0.2693], ["Hf", 0.6774, 0.7898, 0.296], ["O", 0.9247, 0.5049, 0.752], ["O", 0.2494, 0.5697, 0.3052], ["Sc", 0.6336, 0.5227, 0.2178], ["O", 0.2994, 0.284, 0.4492], ["O", 0.4816, 0.3869, 0.9658], ["O", 0.0762, 0.646, 0.87], ["Sc", 0.1993, 0.2185, 0.5822], ["Hf", 0.1871, 0.8885, 0.1255], ["O", 0.9236, 0.8885, 0.7215], ["O", 0.3021, 0.4682, 0.8207], ["Sc", 0.9387, 0.1008, 0.9596], ["O", 0.3533, 0.9639, 0.0923], ["N", 0.6956, 0.9665, 0.2415], ["Hf", 0.0806, 0.5754, 0.2208], ["N", 0.0247, 0.1327, 0.798], ["O", 0.0226, 0.1972, 0.1014], ["N", 0.6295, 0.0157, 0.6919], ["O", 0.1889, 0.0131, 0.2703], ["O", 0.7958, 0.4721, 0.2875], ["O", 0.3262, 0.1847, 0.7044], ["O", 0.8434, 0.72, 0.3321], ["O", 0.655, 0.1513, 0.4619], ["Sc", 0.9958, 0.8142, 0.8741], ["Sc", 0.3897, 0.6297, 0.6973], ["Sc", 0.8557, 0.5649, 0.4355], ["O", 0.4323, 0.6715, 0.8782], ["O", 0.392, 0.5927, 0.5126], ["O", 0.2012, 0.6238, 0.6472], ["O", 0.8242, 0.6793, 0.5831], ["Sc", 0.9706, 0.8413, 0.364], ["O", 0.3198, 0.3058, 0.1394], ["Hf", 0.206, 0.0645, 0.8347], ["O", 0.1004, 0.8374, 0.4878], ["O", 0.8782, 0.73, 0.9758], ["O", 0.7322, 0.4718, 0.5324], ["O", 0.8776, 0.2235, 0.3079], ["Sc", 0.931, 0.5466, 0.9412], ["Hf", 0.6742, 0.2027, 0.6441], ["N", 0.1118, 0.9444, 0.9621], ["Sc", 0.2923, 0.3879, 0.303], ["Sc", 0.8543, 0.345, 0.1716], ["Hf", 0.754, 0.8561, 0.6223], ["O", 0.0613, 0.3907, 0.899], ["Sc", 0.3923, 0.2897, 0.8328], ["Sc", 0.4354, 0.9892, 0.6648], ["O", 0.0881, 0.3509, 0.6532], ["Hf", 0.3547, 0.5517, 0.9961], ["O", 0.9648, 0.4795, 0.1103], ["O", 0.0868, 0.1201, 0.4689], ["Sc", 0.6756, 0.3587, 0.9156], ["Sc", 0.2283, 0.9589, 0.4456], ["O", 0.194, 0.5068, 0.0745], ["N", 0.305, 0.7314, 0.0794], ["O", 0.0773, 0.7599, 0.2095], ["O", 0.4956, 0.3653, 0.3257], ["Sc", 0.5512, 0.4781, 0.5033], ["Hf", 0.9312, 0.3027, 0.7629], ["O", 0.5577, 0.5518, 0.6759], ["O", 0.787, 0.0161, 0.9248], ["Hf", 0.9889, 0.0262, 0.6233], ["O", 0.6377, 0.8302, 0.4801], ["Hf", 0.4054, 0.8432, 0.9537], ["Hf", 0.0548, 0.1538, 0.2876], ["Sc", 0.3862, 0.6849, 0.2395], ["Hf", 0.4998, 0.2915, 0.1367], ["Hf", 0.1476, 0.3249, 0.0526], ["Hf", 0.4733, 0.1984, 0.4337], ["O", 0.5806, 0.2192, 0.8176], ["O", 0.5709, 0.6242, 0.3613], ["O", 0.2505, 0.219, 0.9314], ["O", 0.4543, 0.5273, 0.1487], ["Hf", 0.1257, 0.5055, 0.7553], ["O", 0.8483, 0.2784, 0.9381], ["N", 0.8609, 0.9566, 0.4943], ["Sc", 0.7027, 0.7223, 0.9587], ["O", 0.1827, 0.0113, 0.6508], ["N", 0.3906, 0.9852, 0.8408], ["O", 0.5242, 0.3055, 0.5792], ["O", 0.118, 0.3418, 0.2571], ["Hf", 0.7411, 0.5624, 0.7016], ["O", 0.0391, 0.5815, 0.4001], ["O", 0.5539, 0.1365, 0.0394], ["O", 0.5769, 0.8821, 0.9945], ["O", 0.6688, 0.681, 0.1393], ["Sc", 0.1979, 0.6641, 0.4723], ["O", 0.7032, 0.747, 0.7736], ["O", 0.675, 0.3586, 0.1144], ["Sc", 0.4705, 0.7629, 0.4718], ["O", 0.4925, 0.8364, 0.264], ["O", 0.7356, 0.5384, 0.9087], ["O", 0.4157, 0.8065, 0.6374], ["O", 0.3071, 0.7918, 0.3877], ["O", 0.7428, 0.3582, 0.7407]]}, "run_times": ["r²SCAN and HSE06 on the channel in our DFT code, 2 runs (3 to 12 atoms): 17 to 235 s each on 16 vCPUs (AMD EPYC, Intel Xeon).", "melt, quench and vibrations of the glass with PET-MAD, 6 runs (101 atoms): 1,598 to 2,360 s each on 4 vCPUs (AMD EPYC).", "r²SCAN relaxation of the glass in our DFT code, 6 runs (101 atoms): 128 to 354 s each on 16 vCPUs (AMD EPYC, Intel Xeon).", "levels of the glass in our DFT code, once with HSE06 and twice with dielectric-dependent PBE0, 6 runs (101 atoms): 364 to 923 s each on 16 vCPUs (AMD EPYC, Intel Xeon).", "melt and quench of the film with PET-MAD, 16 runs (156 atoms): 2,751 to 3,419 s each on 4 vCPUs (AMD EPYC).", "relaxation of the sheet on the film with PET-MAD and D3, 16 runs (192 atoms): 539 to 906 s each on 4 vCPUs (AMD EPYC).", "r²SCAN+rVV10 relaxation of the stack in our DFT code, 16 runs (192 atoms): 168 to 335 s each on 16 vCPUs (AMD EPYC, Intel Xeon)."]}